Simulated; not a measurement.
{"formula": "Cs4H2ClF", "space_group": "Imma", "property": "refractive index and optical absorption", "method": {"name": "r²SCAN+rVV10 by independent particles, moved to HSE06's gap, without excitons, local fields, phonons or spin–orbit coupling", "program": "dft", "known_error": "In our tests on 54 crystals with direct gaps over 1.2 eV, it missed the refractive index measured below the gap by 3% on average, while Abbe numbers were about a quarter too high, and absorption near the edge was often only half the measured."}, "notes": ["The onsets rest on HSE06's gap, which is too narrow in such halides, and leave out excitons, which lower a real edge and so take back part of that error. In our tests on five, that gap lay from 1.5 eV under the measured edge of absorption to 0.3 above it.", "Coordinates of k are in the reciprocal axes of the conventional cell.", "The remaining notes are on the crystal's structure and ground state.", "The gap in r²SCAN+rVV10 is typically 20 to 30% too narrow, by our tests."], "structure": {"cell": {"a": 9.004, "b": 9.05, "c": 12.803}, "sites": [["Cs", "8h", 0, 0.0222, 0.2612], ["Cs", "8i", 0.2374, 0.25, 0.49], ["H", "4a", 0, 0, 0], ["H", "4c", 0.25, 0.25, 0.25], ["Cl", "4d", 0.25, 0.25, 0.75], ["F", "4b", 0, 0, 0.5]], "relaxed_in": "r²SCAN+rVV10", "starting_structure": "a calculated one from the Alexandria database"}, "values": {"refractive_index_at_long_wavelengths": 1.63, "electronic_permittivity": 2.65, "refractive_index_at_589_nm": 1.66, "birefringence_at_long_wavelengths": 0.001, "birefringence_at_589_nm": 0.001, "abbe_number": 27, "onset_of_direct_absorption_at_1_per_μm_eV": 4.34, "onset_above_band_gap_eV": 0.1, "onset_of_direct_absorption_at_10_per_μm_eV": 4.63, "direct_absorption_at_589_nm_per_μm": 0, "efficiency_of_an_ideal_solar_cell_0.5_μm_thick_by_direct_absorption_percent": 0.0}, "ground_state": {"method": "r²SCAN+rVV10", "program": "dft", "energy_above_hull_meV_per_atom": 43, "magnetic_order": "none"}, "notes_on_the_results": {"notes": ["Every transition is moved up by 0.69 eV, which makes the least direct gap 4.32 eV, as in HSE06. The band gap in HSE06 is 4.24 eV, and without phonons nothing is absorbed between the two.", "The transition across r²SCAN+rVV10's least direct gap, at a point near k = (0, 0.43, 0.43), is weak: its Kane energy 2|p|²/m is 0.15 eV, as a mean over polarisations (0.00 along a, 0.08 along b and 0.38 along c). The first transition at that point whose mean Kane energy is 1 eV or more lies 0.32 eV higher.", "Some polarisation reaches 1 per μm at 4.32 eV, and at 4.49 eV all of them do, a spread of 0.17 eV. By axis, it is first reached at 4.49 eV along a, 4.36 eV along b and 4.32 eV along c.", "Up to 11 eV, the mean ε₂, smoothed by 0.1 eV, has 5 peaks, of which the lowest in energy and the most prominent are 1.5 at 5.1 eV, 2.4 at 7.6 eV, 1.7 at 8.6 eV and 1.9 at 10.0 eV."]}, "run_times": {"this_property": ["HSE06 single point with band energies (16 atoms, 2×2×2 k-mesh, bands at 3 k-points): 20 s on 16 vCPUs (Intel Xeon).", "r²SCAN+rVV10 single point with independent-particle optics (16 atoms, 3×3×3 k-mesh, 142 bands, k·p interpolation between the k-points): 56 s on 4 vCPUs (Intel Xeon).", "r²SCAN+rVV10 single point with independent-particle optics (16 atoms, 3×3×3 k-mesh, 1 k-point for the optics, 43 empty bands): 41 s on 4 vCPUs (Intel Xeon).", "Together these used 12 vCPU-minutes."]}}